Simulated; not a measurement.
{"formula": "Pu2SbTe", "space_group": "P4/mmm", "property": "Bader charges", "method": {"name": "r²SCAN+rVV10, with Bader's analysis of the density", "program": "our DFT code", "known_error": "In our tests on over 100 crystals, our DFT code's and VASP's mean charges of an element differed by 0.01 e in the median, and by about 0.3 e at most, in perchlorates, where our DFT code's match a calculation with all the electrons."}, "notes": ["A Bader charge is not an oxidation state: in a salt it's usually smaller, and in an alloy it also counts how the atoms share the space.", "Our own script averages the atoms' charges, and gives any maximum of the density on a bond between two like atoms of a non-metal or metalloid to those atoms.", "Electrons between the atoms, as in an electride, count as an atom's unless the density has a maximum there.", "The values leave out spin–orbit coupling.", "The remaining notes are on the crystal's structure and ground state.", "A partly filled 5f shell has several states in r²SCAN, and a calculation can end in one that is up to 0.1 eV per atom above the lowest, with another gap and another ranking of the magnetic orders. In our tests, r²SCAN's volumes for metals with moments on plutonium ran from 6% too small to 10% too large.", "The ground state's moments on plutonium are the spins alone, without the orbital moments that spin–orbit coupling brings. The real moments on plutonium, and their order, may be quite different, and in many such metals they vanish.", "DFT can miss strong correlation in the 5f bands of plutonium, so the real states at the Fermi level may be quite different.", "r²SCAN+rVV10 can give a metal moments that are too large, or that the real one lacks, and can choose the wrong order."], "caution": "The crystal's structure or ground state is in some doubt; see the notes after the results.", "structure": {"cell": {"a": 4.462, "c": 6.301}, "sites": [["Pu", "1a", 0, 0, 0], ["Pu", "1d", 0.5, 0.5, 0.5], ["Sb", "1b", 0, 0, 0.5], ["Te", "1c", 0.5, 0.5, 0]], "relaxed_in": "r²SCAN+rVV10", "starting_structure": "a guess, made by putting other elements into another crystal's structure, and relaxing or resizing it with learned potentials"}, "values": {"mean_charges_e": {"Pu": 1.38, "Sb": -1.48, "Te": -1.27}, "mean_basin_volumes_Å3": {"Pu": 23.8, "Sb": 39.6, "Te": 38.1}}, "ground_state": {"method": "r²SCAN+rVV10", "program": "our DFT code", "energy_above_hull_meV_per_atom": 0, "magnetic_order": "ferromagnetic"}, "notes_on_the_results": {"notes": ["The remaining notes are on the crystal's structure and ground state.", "Spin–orbit coupling takes the ground state's density of states at the Fermi level from 1.46 to 2.35 per eV per atom. So large a change may come from a sharp peak, and is then unreliable."]}, "run_times": {"this_property": ["Our DFT code, r²SCAN+rVV10 single point with Bader charges (4 atoms, 1,694 k-points, spin-polarised): 41 s on 16 vCPUs (AMD EPYC)."]}}